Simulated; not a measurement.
{"material": "amorphous SiO₂/largely crystalline HfO₂ with an oxide layer of 75% B and 25% Ga", "family": "dipole layers between amorphous silica and largely crystalline hafnia", "design": {"dopant": "B", "codopant": "Ga", "share": 25}, "added_cations_1e14_per_cm2": {"B": 5.44, "Ga": 1.81}, "method": "Learned potentials made this structure. NEP89 quenched the two films, and PET-MAD relaxed them, and then, with every mass set to 25 u, melted the middle of the stack at 5000 K, held it at 3200 K for 4.5 ps, cooled it to 1400 K in 9 ps and then to 100 K, and relaxed it. r²SCAN in our DFT code at 500 eV (PAW, Γ point, dipole correction) then relaxed it for up to 12 steps, towards 0.12 eV/Å. Atoms tagged 0 stayed where the potentials put them, and those tagged 2 moved as one body. The undoped stacks' and crystalline oxides' values were calculated beforehand in our DFT code, with the same PAW files. A threshold shift is the vacuum step of a blank, which is the same stack with a layer of HfO₂, less this stack's.", "check_against_measurements": {"summary": "This method missed its check against measured shifts twice. At first, against the stack with no layer, only three of La, Al, Y, Mg and Sc had the right sign, where four were asked. The blank was brought in after that, and Ti, Ta, Sr and three lanthanides were tried, the last with Y standing in for them in the melt. Differences between layers were then 0.32 V off (root mean square), where 0.25 was allowed and predicting no change gives 0.44. Against the blank, ten of the 11 shifts were too negative, and two of the three measured as positive weren't reproduced. The most negative shift was about twice the largest reported for it, and for the four new elements with negative measured shifts, differences were no better than predicting none. So the check supports a large change's direction, and not its size. Most measured doses are unknown, and two values are inferred from abstracts. The other elements, and the gap, thickness and energy, are unchecked.", "properties": {"threshold shift": {"bar": "missed, with differences between layers 0.32 V off, where 0.25 was allowed and predicting no change gives 0.44, and two of three measured positive shifts not reproduced", "least_change_taken_as_resolved": "0.75 V"}}}, "limits": "There is no silicon channel, gate metal or fixed charge, and the layer was put at the interface by hand. The potentials have no explicit long-range electrostatics. PET-MAD's energies favour large dipoles more than r²SCAN's do, so it probably exaggerates differences between layers. The slab's free faces can set its gap. The melt's height is fixed by an assumed volume for each oxide, which the added thickness mostly repeats.", "zero_of_the_shifts": "The blank only adds HfO₂ to HfO₂, which should shift nothing, yet its vacuum step lies 0.26 ± 0.05 V from that of the stack with no layer, for an unknown cause. So the zero of these shifts is unsure by about that much, and those from the blank were mostly more negative than the measured ones.", "cells": 128, "threshold_shift_V": {"mean": 0.026, "standard_error": 0.08}, "added_thickness_angstrom": {"mean": 2.164, "standard_error": 0.024}, "slab_gap_r2SCAN_plus_HSE06_opening_eV": {"mean": 5.021, "standard_error": 0.054}, "energy_per_cation_from_crystalline_oxide_eV": {"mean": 0.188, "standard_error": 0.029}, "single_cells_shifts_V": [-0.8, 0.27, -0.13, 0.12, 0.11, -1.23, 0.44, 0.85, -0.35, -0.85, 1.73, 0.51, -0.3, -0.25, 0.85, -2.03, -1.1, -1.56, 1.13, -0.47, -0.1, -0.11, 0.58, 0.26, 0.23, 1.55, -0.79, 0.17, -1.02, 0.31, 0.73, 0.67, -0.53, 0.27, 0.34, 0.45, 0.1, -0.27, -1.52, 0.72, 0.89, 1.27, -0.27, -0.86, -0.43, 1.22, 0.97, 1.28, 0.16, 0.53, 0.77, -0.64, -0.28, -0.4, -0.69, 0.17, -0.57, 0.01, -1.07, 0.24, 0.52, 0.12, 0.42, 0.16, 0.84, 0.66, 0.08, -0.42, 2.28, 0.94, 0.3, 1.39, -2.78, -0.34, 0.87, -2.09, -0.1, -0.83, -1.88, 0.68, -1.54, 1.26, -1.08, 0.04, -0.34, 0.54, 0.84, 1.14, -0.46, -0.22, 0.09, -2.48, 1.17, 0.47, 0.64, -0.28, 0.35, -0.32, 0.77, -0.77, -0.89, -0.55, 1.27, 0.61, 0.58, 0.35, -0.95, 0.61, -0.43, -0.9, 0.02, -1.13, 0.5, -0.6, -0.3, -0.18, -1.23, 2.02, -0.03, 0.95, 1.92, 0.37, 0.62, -0.88, 0.24, 0.85, -1.07, -0.44], "report": "Means over 128 cells, each ± its standard error. Learned potentials melted, quenched and relaxed them, and r²SCAN relaxed their middles further.\nThreshold shift from the blank: +0.03 ± 0.08 V. Single cells scatter by 0.90 V, with quartiles of −0.48, +0.11 and +0.62 V.\nThat is a dipole of +0.01 ± 0.03 D for each added cation, counted positive where the hafnia's side is positive.\nFrom the stack with no layer, the shift would be +0.29 ± 0.09 V. The check against measurements didn't settle which zero is better.\nFormal ionic charges on the same atoms, with no electronic screening, would give +0.18 ± 0.27 V from the blank.\nIn 4 of the cells, HSE06 at fixed atoms moves the shift by −0.02 ± 0.02 V. That isn't included.\nNo measured shift was compared for B.\nNo measured shift was compared for Ga.\nB: effective coordination number 3.0, with B–O bonds of 1.37 Å. Of its oxygens, 27% also bind Si and 56% Hf. Its depths have a standard deviation of 1.8 Å.\nGa: effective coordination number 3.9, with Ga–O bonds of 1.85 Å. Of its oxygens, 29% also bind Si and 58% Hf. Its depths have a standard deviation of 1.9 Å.\nAgainst the stack with no layer, Si–O–Si bridges change by −0.3 ± 0.2 a cell, and oxygens on just one Si by +0.7 ± 0.4. Against the blank, whose HfO₂ itself opens about two bridges, they change by +1.7 ± 0.2 and −3.4 ± 0.4.\nThickness added to the stack with no layer: +2.16 ± 0.02 Å. The melt was held 2.05 Å taller, by an assumed 28.3 Å³ for each added cation with its oxygen, so this thickness mostly repeats an input.\nGap of the whole slab: 5.02 ± 0.05 eV, against 5.09 in the blank. It is r²SCAN's mean of 3.93 eV, plus the 1.10 eV that HSE06 adds in 4 of the cells.\nIn r²SCAN the highest filled state lies 95% on O, with 31% in the two unmelted outer layers. In r²SCAN the lowest empty state lies 51% on Hf, 43% on O, with 65% in the two unmelted outer layers. A state's shares are as our DFT code divides it among the atoms, and another division would give other shares.\nEnergy to take in a cation from B₂O₃ (space group 152, relaxed in r²SCAN in VASP) and Ga₂O₃ (space group 12, relaxed in r²SCAN in VASP): +0.19 ± 0.03 eV. It includes what the fast quench leaves in the glass.\nr²SCAN's root mean square force on the melted atoms was 0.19 eV/Å before it relaxed them. The largest force left in a cell has a median of 0.10 eV/Å, and is at most 2.18.", "run_times": ["melt and quench of 2 cells with the learned potential PET-MAD, 64 runs (164 atoms): 2,203 to 5,410 s each on 4 vCPUs (AMD EPYC, Intel Xeon).", "r²SCAN relaxation in our DFT code, 128 runs (164 atoms): 99 to 746 s each on 16 vCPUs (AMD EPYC, Intel Xeon).", "HSE06 single point in our DFT code, 4 runs (164 atoms): 382 to 985 s each on 16 vCPUs (AMD EPYC, Intel Xeon)."]}